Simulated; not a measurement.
{"formula": "Pr3RuO7", "space_group": "Amm2", "property": "band gap", "method": {"name": "HSE06, without phonons or spin–orbit coupling", "program": "our DFT code", "known_error": "In our one test on a magnet of a 4d or 5d metal HSE06's gap was about 2 eV wider than the measured one, and in 44 magnetic insulators of 3d metals it missed by 0.7 eV on average."}, "notes": ["Whether the gap is direct is judged in the zone of the magnetic cell, which is twice as large as the crystal's primitive cell and folds its bands.", "Real 4f levels can lie within the gap, and absorb light below it.", "Excitations within a partly filled d shell can absorb light far below this gap.", "The remaining notes are on the crystal's structure and ground state.", "Pr is calculated as trivalent, with its 4f electrons held in the core, so their moment and levels are left out. Its PAW file is pslibrary's, regenerated with an added f projector that was set by agreement with VASP.", "Pr's filled 4f level can really lie above the anions' bands, and narrow the gap greatly. Pr₂O₃'s measured optical gap is 3.9 eV (quoted by Boust et al., arXiv:2110.00400), while in our test HSE06 gave 5.3 with Pr's 4f shell frozen.", "r²SCAN can choose the wrong magnetic order, or give one to a crystal that really has none."], "caution": "The crystal's structure or ground state is in some doubt; see the notes after the results.", "values": {"band_gap_eV": 2.51, "gap_type": "indirect", "least_direct_gap_eV": 2.6}, "structure": {"cell": {"a": 7.563, "b": 11.047, "c": 7.537}, "sites": [["Pr", "4c", 0.2476, 0, 0], ["Pr", "4d", 0, 0.2177, 0.3402], ["Pr", "4e", 0.5, 0.2241, 0.7189], ["Ru", "4c", 0.2515, 0, 0.533], ["O", "2a", 0, 0, 0.4578], ["O", "2b", 0.5, 0, 0.6184], ["O", "4d", 0, 0.1329, 0.058], ["O", "4e", 0.5, 0.1306, 0], ["O", "8f", 0.2107, 0.124, 0.7196], ["O", "8f", 0.2938, 0.1259, 0.3618]], "relaxed_in": "r²SCAN", "starting_structure": "a measured one from the Crystallography Open Database"}, "ground_state": {"method": "r²SCAN", "program": "our DFT code", "energy_above_hull_meV_per_atom": 0, "band_gap_eV": 1.25, "magnetic_order_without_4f_moments": "antiferromagnetic"}, "notes_on_the_results": {"notes": ["The remaining notes are on the crystal's structure and ground state.", "The crystal's relaxation began in space group Cmcm with 22 atoms in the primitive cell, and didn't keep that symmetry.", "The pattern of the opposed spins is in doubt, since the order that was lowest in rougher runs seems to lack a change of structure by which the ground state gained.", "The ground state leaves out spin–orbit coupling, which is strong on Ru, and can change or remove the moments, and with them the order and any gap."]}, "run_times": {"this_property": ["Our DFT code, HSE06 single point with band energies (44 atoms, 12 k-points, bands at 4 k-points, spin-polarised): 11 min on 32 vCPUs (AMD EPYC)."]}}